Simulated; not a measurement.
{"formula": "Ta2Pd4Pt", "space_group": "C2/m", "property": "electric field gradients and quadrupole couplings", "method": {"name": "r²SCAN", "program": "our DFT code", "known_error": "These runs use's own PAW data, which differ from the ground state's."}, "notes": ["The gradients are for atoms at rest. Vzz is the tensor's principal value of largest size. A coupling is the size of eQVzz/h, for the isotope's tabulated quadrupole moment Q (Stone, IAEA, INDC(NDS)-0833, 2021). A site's number counts its element's sites in the structure's order.", "Spin–orbit coupling is left out, which can move the gradients at and beside Ta and Pt. In our tests it moved some heavy elements' by next to nothing, and Bi's in Bi₂Se₃ by over half.", "We haven't compared a gradient at Pt with measurement, so the known error doesn't cover it."], "caution": "Some of these results are doubtful; see the notes after them.", "values": {"sites": {"Ta": {"Vzz_1e21_V_per_m2": 2.03, "asymmetry": 0.84, "isotope": "181Ta", "quadrupole_coupling_size_MHz": 156, "highest_NQR_line_MHz": 30.8}, "Pd1": {"Vzz_1e21_V_per_m2": 4.58, "asymmetry": 0.38, "isotope": "105Pd", "quadrupole_coupling_size_MHz": 73.0, "highest_NQR_line_MHz": 21.3}, "Pd2": {"Vzz_1e21_V_per_m2": -1.71, "asymmetry": 0.07, "isotope": "105Pd", "quadrupole_coupling_size_MHz": 27.3, "highest_NQR_line_MHz": 8.18}, "Pt": {"Vzz_1e21_V_per_m2": -22.7, "asymmetry": 0.07, "Vzz_axis": "at 86° to its shortest bond (to Ta)"}}}, "structure": {"cell": {"a": 9.013, "b": 3.786, "c": 6.39, "beta": 96.21}, "sites": [["Ta", "4i", 0.4225, 0, 0.2727], ["Pd", "4i", 0.1372, 0, 0.4305], ["Pd", "4i", 0.2856, 0, 0.8566], ["Pt", "2a", 0, 0, 0]], "relaxed_in": "r²SCAN", "starting_structure": "a calculated one from the Alexandria database"}, "ground_state": {"method": "r²SCAN", "program": "our DFT code", "energy_above_hull_meV_per_atom": 45, "magnetic_order": "none"}, "notes_on_the_results": {"notes": ["By Löwdin's projections in our DFT code, Pt's d orbitals hold 8.97 electrons, and dxy + dx²−y² − (dxz + dyz)/2 − dz² is −0.12, with z along the axis of Vzz. These counts move charge from anions to cations, so they compare only between sites with like neighbours, and to about 0.03 electron. A positive imbalance makes Vzz more positive, but uneven p orbitals, which aren't counted, often outweigh it.", "The gradient at Pd1, Pd2 and Pt is what is left of large parts that cancel. In our repeats of gradients over 0.3 × 10²¹ V/m² that passed our other checks, our DFT code's and VASP's sizes differed by over a quarter at 3 of 36 sites of Pd.", "At Ta, Pd1 and Pd2, a coarser mesh of k-points may change the gradient by up to a quarter, or by 0.04 × 10²¹ V/m² where it is small.", "Where the asymmetry is near 1, Vzz's sign and axis say little."]}, "run_times": {"this_property": ["Our DFT code, r²SCAN single point with electric field gradients (7 atoms, 3,750 k-points): 32 s on 16 vCPUs (AMD EPYC).", "Our DFT code, r²SCAN single point with electric field gradients on a coarser k-mesh as a check (7 atoms, 1,920 k-points): 2.5 min on 4 vCPUs (Intel Xeon).", "Our DFT code, r²SCAN single point (7 atoms, 810 k-points): 25 s on 4 vCPUs (AMD EPYC).", "Together these used 20 vCPU-minutes."]}}